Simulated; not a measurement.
{"series": "Ions by the loss of X from Ru(CO)X, in the gas", "what_changes": "the ligand X", "about": "These values are gathered from the members' own records, and the series may have further members that aren't given here. A pair of members is compared in the methods that have both. The methods disagree on it if two put it in opposite orders, each by more than any stated margin, and it's otherwise too close to tell if one is within that margin. Signs are counted likewise. A percentage is null where the mean size is within the margin. Agreement between methods doesn't show that they're right.", "quantities": [{"quantity": "the threshold at 0 K of dissociative attachment, with the electron on what is lost, in eV", "methods_and_checks": ["A threshold is the least energy that an electron has to bring for the parts at rest, with no barrier or resonance calculated, and a negative one means that the step gives out energy. Single points in PySCF, in a triple-zeta basis with diffuse functions (quadruple zeta for CCSD(T)), on ωB97X-D3(BJ) structures, with a shared spin–orbit shift and, unless the value is vertical, zero-point energy. A member may never have been made. Each ion has the lowest form that any start reached. Other isomers weren't searched for, and may lie lower. Thresholds of attachment aren't checked against measurements."], "members": [{"member": "e⁻ + RuCp(CO) → Ru(CO) + Cp⁻ (X = Cp)", "ωB97M-V": 1.78, "PBE0-D3(BJ)": 1.74, "r²SCAN-D4": 1.81, "B2GP-PLYP-D3(BJ)": 1.9, "CCSD(T)": 2.02}, {"member": "e⁻ + Ru(EtCp)(CO) → Ru(CO) + EtCp⁻ (X = EtCp, ethylcyclopentadienyl)", "ωB97M-V": 1.92, "PBE0-D3(BJ)": 1.88, "r²SCAN-D4": 1.94, "B2GP-PLYP-D3(BJ)": 2.08}, {"member": "e⁻ + Ru(allyl)(CO) → Ru(CO) + allyl⁻ (X = allyl, allyl)", "ωB97M-V": 2.36, "PBE0-D3(BJ)": 2.41, "r²SCAN-D4": 2.45, "B2GP-PLYP-D3(BJ)": 2.55, "CCSD(T)": 2.54}, {"member": "e⁻ + RuH(CO) → Ru(CO) + H⁻ (X = H)", "ωB97M-V": 2.03, "PBE0-D3(BJ)": 2.13, "r²SCAN-D4": 2.16, "B2GP-PLYP-D3(BJ)": 2.22, "CCSD(T)": 2.15}, {"member": "e⁻ + RuMe(CO) → Ru(CO) + CH3⁻ (X = Me)", "ωB97M-V": 2.23, "PBE0-D3(BJ)": 2.35, "r²SCAN-D4": 2.39, "B2GP-PLYP-D3(BJ)": 2.37, "CCSD(T)": 2.33}, {"member": "e⁻ + RuEt(CO) → Ru(CO) + C2H5⁻ (X = Et)", "note": "RuEt(CO) has 1 further Ru–H contact at a bonding distance (1.97 Å).", "ωB97M-V": 2.66, "PBE0-D3(BJ)": 2.77, "r²SCAN-D4": 2.81, "B2GP-PLYP-D3(BJ)": 2.85, "CCSD(T)": 2.79}, {"member": "e⁻ + RuF(CO) → Ru(CO) + F⁻ (X = F)", "ωB97M-V": 0.99, "PBE0-D3(BJ)": 1.04, "r²SCAN-D4": 1.13, "B2GP-PLYP-D3(BJ)": 0.85, "CCSD(T)": 1.05}, {"member": "e⁻ + RuCl(CO) → Ru(CO) + Cl⁻ (X = Cl)", "note": "The doublet of RuCl(CO) lies too close to its quartet to be sure of its spin.", "ωB97M-V": -0.01, "PBE0-D3(BJ)": 0.07, "r²SCAN-D4": 0.04, "B2GP-PLYP-D3(BJ)": -0.06, "CCSD(T)": 0.11}, {"member": "e⁻ + RuI(CO) → Ru(CO) + I⁻ (X = I)", "note": "The methods disagree on the spin of RuI(CO): the doublet is lower in B2GP-PLYP-D3(BJ), by up to 0.02 eV. The relaxed RuI(CO) is taken as the quartet in every method.", "ωB97M-V": -0.54, "PBE0-D3(BJ)": -0.45, "r²SCAN-D4": -0.53, "B2GP-PLYP-D3(BJ)": -0.52, "CCSD(T)": -0.43}, {"member": "e⁻ + Ru(acac)(CO) → Ru(CO) + acac⁻ (X = acac, acetylacetonato)", "ωB97M-V": 1.1, "PBE0-D3(BJ)": 1.07, "r²SCAN-D4": 1.18, "B2GP-PLYP-D3(BJ)": 1.09}, {"member": "e⁻ + Ru(Me-amd)(CO) → Ru(CO) + Me-amd⁻ (X = Me-amd, N,N'-dimethylacetamidinato)", "ωB97M-V": 1.74, "PBE0-D3(BJ)": 1.79, "r²SCAN-D4": 1.79, "B2GP-PLYP-D3(BJ)": 1.85}], "agreement": {"margin": 0.05, "all methods": {"on_each_member's_sign": {"agree": 10, "disagree": 1}, "on_each_pair's_order": {"agree": 53, "disagree": 0, "too_close_to_tell": 2}}, "PBE0-D3(BJ) against ωB97M-V": {"on_each_member's_sign": {"agree": 10, "disagree": 0, "too_close_to_tell": 1}, "on_each_pair's_order": {"agree": 53, "disagree": 0, "too_close_to_tell": 2}, "mean_difference": 0.0491, "mean_absolute_difference_as_percent_of_the_mean_size": 4.4, "mean_absolute_difference_in_changes_between_members_as_percent_of_their_mean_size": 6.1}, "r²SCAN-D4 against ωB97M-V": {"on_each_member's_sign": {"agree": 10, "disagree": 0, "too_close_to_tell": 1}, "on_each_pair's_order": {"agree": 53, "disagree": 0, "too_close_to_tell": 2}, "mean_difference": 0.0827, "mean_absolute_difference_as_percent_of_the_mean_size": 5.2, "mean_absolute_difference_in_changes_between_members_as_percent_of_their_mean_size": 5.8}, "B2GP-PLYP-D3(BJ) against ωB97M-V": {"on_each_member's_sign": {"agree": 10, "disagree": 0, "too_close_to_tell": 1}, "on_each_pair's_order": {"agree": 54, "disagree": 0, "too_close_to_tell": 1}, "mean_difference": 0.0836, "mean_absolute_difference_as_percent_of_the_mean_size": 7.6, "mean_absolute_difference_in_changes_between_members_as_percent_of_their_mean_size": 11.3}, "CCSD(T) against ωB97M-V": {"on_each_member's_sign": {"agree": 7, "disagree": 0, "too_close_to_tell": 1}, "on_each_pair's_order": {"agree": 28, "disagree": 0}, "mean_difference": 0.133, "mean_absolute_difference_as_percent_of_the_mean_size": 8.4, "mean_absolute_difference_in_changes_between_members_as_percent_of_their_mean_size": 4.5}}}, {"quantity": "the threshold at 0 K of dissociative ionisation, in eV", "methods_and_checks": ["A threshold is the least energy that an electron has to bring for the parts at rest, with no barrier or resonance calculated, and a negative one means that the step gives out energy. Single points in PySCF, in a triple-zeta basis with diffuse functions (quadruple zeta for CCSD(T)), on ωB97X-D3(BJ) structures, with a shared spin–orbit shift and, unless the value is vertical, zero-point energy. A member may never have been made. Each ion has the lowest form that any start reached. Other isomers weren't searched for, and may lie lower. The check that follows covers only the members that are marked as within it. On 16 measured thresholds of dissociative ionisation (of halomethanes, three hydrides and three carbonyls), ωB97M-V is off by a mean of 0.25 eV (2.1%), which passes the limit of 3% that was set beforehand, as do its trends."], "members": [{"member": "e⁻ + RuCp(CO) → Ru(CO)⁺ + Cp + 2 e⁻ (X = Cp)", "note": "ωB97M-V is 0.40 eV from CCSD(T) for this value, so the main value is unsure. CCSD(T) is unsure, since its triples move it by 0.87 eV for this value.", "ωB97M-V": 10.96, "PBE0-D3(BJ)": 11.06, "r²SCAN-D4": 11.29, "B2GP-PLYP-D3(BJ)": 11.43, "CCSD(T)": 11.36}, {"member": "e⁻ + Ru(EtCp)(CO) → Ru(CO)⁺ + EtCp + 2 e⁻ (X = EtCp, ethylcyclopentadienyl)", "ωB97M-V": 10.98, "PBE0-D3(BJ)": 11.08, "r²SCAN-D4": 11.31, "B2GP-PLYP-D3(BJ)": 11.5}, {"member": "e⁻ + Ru(allyl)(CO) → Ru(CO)⁺ + allyl + 2 e⁻ (X = allyl, allyl)", "note": "CCSD(T) is unsure, since its triples move it by 0.76 eV for this value.", "ωB97M-V": 10.24, "PBE0-D3(BJ)": 10.4, "r²SCAN-D4": 10.58, "B2GP-PLYP-D3(BJ)": 10.7, "CCSD(T)": 10.54}, {"member": "e⁻ + RuH(CO) → Ru(CO)⁺ + H + 2 e⁻ (X = H)", "ωB97M-V": 10.19, "PBE0-D3(BJ)": 10.3, "r²SCAN-D4": 10.63, "B2GP-PLYP-D3(BJ)": 10.41, "CCSD(T)": 10.41}, {"member": "e⁻ + RuMe(CO) → Ru(CO)⁺ + CH3 + 2 e⁻ (X = Me)", "note": "CCSD(T) is unsure, since its triples move it by 0.65 eV for this value.", "ωB97M-V": 9.68, "PBE0-D3(BJ)": 9.87, "r²SCAN-D4": 10.06, "B2GP-PLYP-D3(BJ)": 10.0, "CCSD(T)": 9.91}, {"member": "e⁻ + RuEt(CO) → Ru(CO)⁺ + C2H5 + 2 e⁻ (X = Et)", "note": "RuEt(CO) has 1 further Ru–H contact at a bonding distance (1.97 Å). CCSD(T) is unsure, since its triples move it by 0.70 eV for this value.", "ωB97M-V": 9.81, "PBE0-D3(BJ)": 9.97, "r²SCAN-D4": 10.16, "B2GP-PLYP-D3(BJ)": 10.19, "CCSD(T)": 10.1}, {"member": "e⁻ + RuF(CO) → Ru(CO)⁺ + F + 2 e⁻ (X = F)", "ωB97M-V": 11.72, "PBE0-D3(BJ)": 11.85, "r²SCAN-D4": 12.22, "B2GP-PLYP-D3(BJ)": 11.89, "CCSD(T)": 11.93}, {"member": "e⁻ + RuCl(CO) → Ru(CO)⁺ + Cl + 2 e⁻ (X = Cl)", "note": "The doublet of RuCl(CO) lies too close to its quartet to be sure of its spin.", "ωB97M-V": 10.97, "PBE0-D3(BJ)": 11.18, "r²SCAN-D4": 11.41, "B2GP-PLYP-D3(BJ)": 11.14, "CCSD(T)": 11.16}, {"member": "e⁻ + RuI(CO) → Ru(CO)⁺ + I + 2 e⁻ (X = I)", "note": "The methods disagree on the spin of RuI(CO): the doublet is lower in B2GP-PLYP-D3(BJ), by up to 0.02 eV. The relaxed RuI(CO) is taken as the quartet in every method.", "ωB97M-V": 9.78, "PBE0-D3(BJ)": 10.1, "r²SCAN-D4": 10.27, "B2GP-PLYP-D3(BJ)": 10.08, "CCSD(T)": 10.04}, {"member": "e⁻ + Ru(acac)(CO) → Ru(CO)⁺ + acac + 2 e⁻ (X = acac, acetylacetonato)", "ωB97M-V": 11.21, "PBE0-D3(BJ)": 11.34, "r²SCAN-D4": 11.68, "B2GP-PLYP-D3(BJ)": 11.58}, {"member": "e⁻ + Ru(Me-amd)(CO) → Ru(CO)⁺ + Me-amd + 2 e⁻ (X = Me-amd, N,N'-dimethylacetamidinato)", "ωB97M-V": 10.82, "PBE0-D3(BJ)": 10.95, "r²SCAN-D4": 11.16, "B2GP-PLYP-D3(BJ)": 11.31}], "agreement": {"margin": 0.05, "all methods": {"on_each_member's_sign": {"agree": 11, "disagree": 0}, "on_each_pair's_order": {"agree": 49, "disagree": 4, "too_close_to_tell": 2}}, "PBE0-D3(BJ) against ωB97M-V": {"on_each_member's_sign": {"agree": 11, "disagree": 0}, "on_each_pair's_order": {"agree": 50, "disagree": 0, "too_close_to_tell": 5}, "mean_difference": 0.158, "mean_absolute_difference_as_percent_of_the_mean_size": 1.5, "mean_absolute_difference_in_changes_between_members_as_percent_of_their_mean_size": 8.6}, "r²SCAN-D4 against ωB97M-V": {"on_each_member's_sign": {"agree": 11, "disagree": 0}, "on_each_pair's_order": {"agree": 50, "disagree": 0, "too_close_to_tell": 5}, "mean_difference": 0.401, "mean_absolute_difference_as_percent_of_the_mean_size": 3.8, "mean_absolute_difference_in_changes_between_members_as_percent_of_their_mean_size": 10.0}, "B2GP-PLYP-D3(BJ) against ωB97M-V": {"on_each_member's_sign": {"agree": 11, "disagree": 0}, "on_each_pair's_order": {"agree": 49, "disagree": 1, "too_close_to_tell": 5}, "mean_difference": 0.352, "mean_absolute_difference_as_percent_of_the_mean_size": 3.3, "mean_absolute_difference_in_changes_between_members_as_percent_of_their_mean_size": 19.2}, "CCSD(T) against ωB97M-V": {"on_each_member's_sign": {"agree": 8, "disagree": 0}, "on_each_pair's_order": {"agree": 25, "disagree": 0, "too_close_to_tell": 3}, "mean_difference": 0.262, "mean_absolute_difference_as_percent_of_the_mean_size": 2.5, "mean_absolute_difference_in_changes_between_members_as_percent_of_their_mean_size": 9.1}}}, {"quantity": "the threshold at 0 K of dissociative attachment, with the electron on what remains, in eV", "methods_and_checks": ["A threshold is the least energy that an electron has to bring for the parts at rest, with no barrier or resonance calculated, and a negative one means that the step gives out energy. Single points in PySCF, in a triple-zeta basis with diffuse functions (quadruple zeta for CCSD(T)), on ωB97X-D3(BJ) structures, with a shared spin–orbit shift and, unless the value is vertical, zero-point energy. A member may never have been made. Each ion has the lowest form that any start reached. Other isomers weren't searched for, and may lie lower. Thresholds of attachment aren't checked against measurements."], "members": [{"member": "e⁻ + RuCp(CO) → Ru(CO)⁻ + Cp (X = Cp)", "note": "In the reference determinant of CCSD(T), Ru(CO)⁻ is a mixture of spins (⟨S²⟩ is 1.14, against 0.75 for a pure doublet), which makes CCSD(T) and B2GP-PLYP-D3(BJ) less sure.", "ωB97M-V": 2.65, "PBE0-D3(BJ)": 2.44, "r²SCAN-D4": 2.3, "B2GP-PLYP-D3(BJ)": 2.67, "CCSD(T)": 2.5}, {"member": "e⁻ + Ru(EtCp)(CO) → Ru(CO)⁻ + EtCp (X = EtCp, ethylcyclopentadienyl)", "note": "In the reference determinant of B2GP-PLYP-D3(BJ), Ru(CO)⁻ is a mixture of spins (⟨S²⟩ is 1.43, against 0.75 for a pure doublet), which makes B2GP-PLYP-D3(BJ) less sure.", "ωB97M-V": 2.67, "PBE0-D3(BJ)": 2.46, "r²SCAN-D4": 2.31, "B2GP-PLYP-D3(BJ)": 2.74}, {"member": "e⁻ + Ru(allyl)(CO) → Ru(CO)⁻ + allyl (X = allyl, allyl)", "note": "In the reference determinant of CCSD(T), Ru(CO)⁻ is a mixture of spins (⟨S²⟩ is 1.14, against 0.75 for a pure doublet), which makes CCSD(T) and B2GP-PLYP-D3(BJ) less sure.", "ωB97M-V": 1.93, "PBE0-D3(BJ)": 1.78, "r²SCAN-D4": 1.58, "B2GP-PLYP-D3(BJ)": 1.94, "CCSD(T)": 1.68}, {"member": "e⁻ + RuH(CO) → Ru(CO)⁻ + H (X = H)", "note": "In the reference determinant of CCSD(T), Ru(CO)⁻ is a mixture of spins (⟨S²⟩ is 1.14, against 0.75 for a pure doublet), which makes CCSD(T) and B2GP-PLYP-D3(BJ) less sure.", "ωB97M-V": 1.88, "PBE0-D3(BJ)": 1.68, "r²SCAN-D4": 1.64, "B2GP-PLYP-D3(BJ)": 1.66, "CCSD(T)": 1.54}, {"member": "e⁻ + RuMe(CO) → Ru(CO)⁻ + CH3 (X = Me)", "note": "In the reference determinant of CCSD(T), Ru(CO)⁻ is a mixture of spins (⟨S²⟩ is 1.14, against 0.75 for a pure doublet), which makes CCSD(T) and B2GP-PLYP-D3(BJ) less sure.", "ωB97M-V": 1.37, "PBE0-D3(BJ)": 1.25, "r²SCAN-D4": 1.06, "B2GP-PLYP-D3(BJ)": 1.25, "CCSD(T)": 1.05}, {"member": "e⁻ + RuEt(CO) → Ru(CO)⁻ + C2H5 (X = Et)", "note": "RuEt(CO) has 1 further Ru–H contact at a bonding distance (1.97 Å). In the reference determinant of CCSD(T), Ru(CO)⁻ is a mixture of spins (⟨S²⟩ is 1.14, against 0.75 for a pure doublet), which makes CCSD(T) and B2GP-PLYP-D3(BJ) less sure.", "ωB97M-V": 1.5, "PBE0-D3(BJ)": 1.35, "r²SCAN-D4": 1.17, "B2GP-PLYP-D3(BJ)": 1.44, "CCSD(T)": 1.24}, {"member": "e⁻ + RuF(CO) → Ru(CO)⁻ + F (X = F)", "note": "In the reference determinant of CCSD(T), Ru(CO)⁻ is a mixture of spins (⟨S²⟩ is 1.14, against 0.75 for a pure doublet), which makes CCSD(T) and B2GP-PLYP-D3(BJ) less sure.", "ωB97M-V": 3.41, "PBE0-D3(BJ)": 3.23, "r²SCAN-D4": 3.22, "B2GP-PLYP-D3(BJ)": 3.13, "CCSD(T)": 3.06}, {"member": "e⁻ + RuCl(CO) → Ru(CO)⁻ + Cl (X = Cl)", "note": "ωB97M-V is 0.36 eV from CCSD(T) for this value, so the main value is unsure. The doublet of RuCl(CO) lies too close to its quartet to be sure of its spin. Its own record has more doubts.", "ωB97M-V": 2.66, "PBE0-D3(BJ)": 2.56, "r²SCAN-D4": 2.41, "B2GP-PLYP-D3(BJ)": 2.38, "CCSD(T)": 2.3}, {"member": "e⁻ + RuI(CO) → Ru(CO)⁻ + I (X = I)", "note": "The methods disagree on the spin of RuI(CO): the doublet is lower in B2GP-PLYP-D3(BJ), by up to 0.02 eV. The relaxed RuI(CO) is taken as the quartet in every method. The spin–orbit shift, which is only rough for a transition metal's ions, is 0.31 eV for this value. Its own record has more doubts.", "ωB97M-V": 1.47, "PBE0-D3(BJ)": 1.48, "r²SCAN-D4": 1.28, "B2GP-PLYP-D3(BJ)": 1.32, "CCSD(T)": 1.17}, {"member": "e⁻ + Ru(acac)(CO) → Ru(CO)⁻ + acac (X = acac, acetylacetonato)", "note": "In the reference determinant of B2GP-PLYP-D3(BJ), Ru(CO)⁻ is a mixture of spins (⟨S²⟩ is 1.43, against 0.75 for a pure doublet), which makes B2GP-PLYP-D3(BJ) less sure.", "ωB97M-V": 2.9, "PBE0-D3(BJ)": 2.72, "r²SCAN-D4": 2.69, "B2GP-PLYP-D3(BJ)": 2.82}, {"member": "e⁻ + Ru(Me-amd)(CO) → Ru(CO)⁻ + Me-amd (X = Me-amd, N,N'-dimethylacetamidinato)", "note": "In the reference determinant of B2GP-PLYP-D3(BJ), Ru(CO)⁻ is a mixture of spins (⟨S²⟩ is 1.43, against 0.75 for a pure doublet), which makes B2GP-PLYP-D3(BJ) less sure.", "ωB97M-V": 2.51, "PBE0-D3(BJ)": 2.33, "r²SCAN-D4": 2.16, "B2GP-PLYP-D3(BJ)": 2.55}], "agreement": {"margin": 0.05, "all methods": {"on_each_member's_sign": {"agree": 11, "disagree": 0}, "on_each_pair's_order": {"agree": 49, "disagree": 5, "too_close_to_tell": 1}}, "PBE0-D3(BJ) against ωB97M-V": {"on_each_member's_sign": {"agree": 11, "disagree": 0}, "on_each_pair's_order": {"agree": 50, "disagree": 0, "too_close_to_tell": 5}, "mean_difference": -0.152, "mean_absolute_difference_as_percent_of_the_mean_size": 6.8, "mean_absolute_difference_in_changes_between_members_as_percent_of_their_mean_size": 8.6}, "r²SCAN-D4 against ωB97M-V": {"on_each_member's_sign": {"agree": 11, "disagree": 0}, "on_each_pair's_order": {"agree": 50, "disagree": 0, "too_close_to_tell": 5}, "mean_difference": -0.285, "mean_absolute_difference_as_percent_of_the_mean_size": 12.5, "mean_absolute_difference_in_changes_between_members_as_percent_of_their_mean_size": 10.2}, "B2GP-PLYP-D3(BJ) against ωB97M-V": {"on_each_member's_sign": {"agree": 11, "disagree": 0}, "on_each_pair's_order": {"agree": 49, "disagree": 1, "too_close_to_tell": 5}, "mean_difference": -0.0955, "mean_absolute_difference_as_percent_of_the_mean_size": 5.3, "mean_absolute_difference_in_changes_between_members_as_percent_of_their_mean_size": 19.0}, "CCSD(T) against ωB97M-V": {"on_each_member's_sign": {"agree": 8, "disagree": 0}, "on_each_pair's_order": {"agree": 25, "disagree": 0, "too_close_to_tell": 3}, "mean_difference": -0.291, "mean_absolute_difference_as_percent_of_the_mean_size": 13.8, "mean_absolute_difference_in_changes_between_members_as_percent_of_their_mean_size": 9.4}}}]}